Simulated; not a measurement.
{"formula": "Mg2FeWO6", "space_group": "P1", "property": "magnetic ground state among collinear orders", "method": {"name": "r²SCAN+U (U = 2.5 eV on Fe and 3 eV on W)", "program": "dft", "known_error": "On oxides and halides with a U in our tests, it told rightly whether a magnet has a net moment or is an antiferromagnet in 158 of 184, missed measured ordered moments by 0.3 μB on average, and gave an order to 10 of 11 that really have none. Its competing phases and elements may have used any of our builds. Put on one zero, their energies agreed within 0.13 meV per atom in nine of ten, but about one magnetic run in fifty ended in another state."}, "notes": ["The moments are spins alone, and a site's is that within a sphere whose radius is about 0.4 of its atom's shortest bond.", "A label such as O4 counts that element's sites, in the structure's order.", "The values with spin–orbit coupling rest on a further run, with no atom moved and the spins started along c. All the others leave it out.", "In our tests on oxides, the gap in r²SCAN with a U missed measured ones by 0.5 eV on average, and was about as often too wide as too narrow."], "caution": "Some of these results are doubtful; see the notes after them.", "structure": {"cell": {"a": 5.147, "b": 5.157, "c": 5.49, "alpha": 117.08, "beta": 91.11, "gamma": 119.55}, "sites": [["Mg", "1a", 0, 0, 0], ["Mg", "1a", 0.5005, 0.9989, 0.4988], ["Fe", "1a", 0.2173, 0.4319, 0.6424], ["W", "1a", 0.7028, 0.4068, 0.1113], ["O", "1a", 0.0721, 0.8627, 0.302], ["O", "1a", 0.3221, 0.9389, 0.8347], ["O", "1a", 0.4413, 0.5152, 0.3039], ["O", "1a", 0.6076, 0.5124, 0.8243], ["O", "1a", 0.8052, 0.2397, 0.313], ["O", "1a", 0.8954, 0.2208, 0.8297]], "relaxed_in": "r²SCAN+U (U = 2.5 eV on Fe and 3 eV on W)", "starting_structure": "a calculated one from the Alexandria database"}, "values": {"magnetic_order": "antiferromagnetic", "kind_of_order_is_decided_in_this_method": true, "net_moment_μB_per_formula_unit": 0.0, "site_moments_μB": {"Fe": [3.36, -3.36], "O4": [0.04, -0.04]}, "with_spin_orbit": {"sizes_of_spin_moments_μB": {"Fe": 3.36}}, "without_it_on_the_same_k_points": {"sizes_of_spin_moments_μB": {"Fe": 3.36}}, "list_of_orders": [{"order": "the ground state's order (spins opposed in none of the Fe–Fe pairs at 5.15 Å, all at 5.49 Å and all at 5.56 Å)", "energy_meV_per_magnetic_atom": -2.5}, {"order": "spins opposed in all of the Fe–Fe pairs at 5.15 Å, all at 5.49 Å and none at 5.56 Å", "energy_meV_per_magnetic_atom": -2.4}, {"order": "spins opposed in all of the Fe–Fe pairs at 5.15 Å, none at 5.49 Å and all at 5.56 Å", "energy_meV_per_magnetic_atom": -2.0}, {"order": "spins opposed in half of the Fe–Fe pairs at 5.15 Å, half at 5.49 Å and all at 5.56 Å", "energy_meV_per_magnetic_atom": -1.7}, {"order": "parallel spins", "energy_meV_per_magnetic_atom": 0}]}, "ground_state": {"method": "r²SCAN+U", "program": "dft", "energy_above_hull_meV_per_atom": 30}, "notes_on_the_results": {"notes": ["By their coarse meshes of k-points, the list's energies can be several meV off.", "The lowest calculated mixture of competing phases rests on the fitted energy of Fe, with which that metal's compounds are usually off by 0.1 eV for each of its atoms, and seldom by over 0.3. Alloys and other metal-rich compounds of Fe are left out in r²SCAN+U, and one of them might lower the mixture.", "Spins are parallel out to 5.19 Å, and opposed in all of the Fe–Fe pairs at 5.49 Å and in all at 5.56 Å. The spins form alternating (001) layers, 4.6 Å apart.", "This is the lowest state found from nine collinear starts. The list's distances and energies, per Fe, are from rougher runs with fewer k-points, on the structure relaxed from parallel spins. With the two compared states relaxed and with the full k-points, this state lies 2.5 meV per Fe below parallel spins. The list leaves out further states, from −1.5 up.", "The electrons with a U may settle in several states, and this is the lowest that a search found in this cell."]}}